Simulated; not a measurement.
{"formula": "SiSF2", "space_group": "Pnna", "property": "infrared spectrum", "method": {"name": "r²SCAN+rVV10, from the harmonic vibrations at Γ and the Born charges, with the response to a field in r²SCAN", "program": "dft", "known_error": "In our tests of r²SCAN on 200 measured infrared and Raman lines of 41 crystals, half of the frequencies were within 1.6% and nine in ten within 7%, soft ones worst, but no intensity was compared with a measurement."}, "notes": ["By symmetry, the optical modes are 5Ag + 6B1g + 7B2g + 6B3g, seen in Raman spectra alone; 5B1u + 6B2u + 5B3u, seen in infrared spectra alone; and 5Au, seen in neither.", "Only a few kinds of bond are examined in naming a mode's motion, so it may also stretch others.", "The lines are at their harmonic, transverse frequencies, and a negative one is imaginary. Stability away from Γ wasn't calculated. Intensities are areas, averaged over directions and for a mole of the formula as it's written. A relative one has the largest as 100, and is null where symmetry forbids the line. Brackets give the direction of the field that is absorbed. Only the main shares of the kinetic energy are given.", "The remaining notes are on the crystal's structure and ground state.", "The gap of a halide in r²SCAN+rVV10 is typically 25 to 35% too narrow, by our tests."], "caution": "Some of these results are doubtful; see the notes after them.", "structure": {"cell": {"a": 5.576, "b": 4.637, "c": 11.342}, "sites": [["Si", "4c", 0.25, 0, 0.151], ["S", "4d", 0.0044, 0.25, 0.25], ["F", "8e", 0.0916, 0.7005, 0.4297]], "relaxed_in": "r²SCAN+rVV10", "starting_structure": "a calculated one from the Alexandria database"}, "values": {"infrared_active_lines": 16, "strongest_line_cm-1": 501, "its_intensity_km_per_mol": 323, "total_intensity_km_per_mol": 1220, "highest_polar_longitudinal_frequency_cm-1": 975, "lines": [{"frequency_cm-1": -26, "symmetry": "B2u (∥ b)", "relative_intensity": 0, "raman_active": false, "kinetic_energy": "F 65%, S 23%", "motion": "shifts SiF₂ groups"}, {"frequency_cm-1": -6, "symmetry": "B2g", "relative_intensity": null, "raman_active": true, "kinetic_energy": "F 62%, S 25%", "motion": "shifts SiF₂ groups"}, {"frequency_cm-1": 30, "symmetry": "B3g", "relative_intensity": null, "raman_active": true, "kinetic_energy": "F 45%, S 28%, Si 27%", "motion": "shifts SiF₂ groups"}, {"frequency_cm-1": 49, "symmetry": "B2g", "relative_intensity": null, "raman_active": true, "kinetic_energy": "S 44%, F 28%, Si 28%"}, {"frequency_cm-1": 50, "symmetry": "B1g", "relative_intensity": null, "raman_active": true, "kinetic_energy": "F 42%, S 29%, Si 29%", "motion": "shifts SiF₂ groups"}, {"frequency_cm-1": 92, "symmetry": "B3u (∥ a)", "relative_intensity": 0, "raman_active": false, "kinetic_energy": "F 87%"}, {"frequency_cm-1": 115, "symmetry": "B2u (∥ b)", "relative_intensity": 0, "raman_active": false, "kinetic_energy": "S 50%, F 49%"}, {"frequency_cm-1": 138, "symmetry": "B3g", "relative_intensity": null, "raman_active": true, "kinetic_energy": "F 69%, S 22%", "motion": "turns SiF₂ groups"}, {"frequency_cm-1": 140, "symmetry": "B1u (∥ c)", "relative_intensity": 0, "raman_active": false, "kinetic_energy": "F 66%, S 31%", "motion": "turns SiF₂ groups"}, {"frequency_cm-1": 150, "symmetry": "B2g", "relative_intensity": null, "raman_active": true, "kinetic_energy": "S 47%, F 45%"}, {"frequency_cm-1": 156, "symmetry": "Au", "relative_intensity": null, "raman_active": false, "kinetic_energy": "F 78%"}, {"frequency_cm-1": 156, "symmetry": "B1g", "relative_intensity": null, "raman_active": true, "kinetic_energy": "S 53%, F 47%"}, {"frequency_cm-1": 185, "symmetry": "Ag", "relative_intensity": null, "raman_active": true, "kinetic_energy": "F 83%", "motion": "shifts SiF₂ groups"}, {"frequency_cm-1": 194, "symmetry": "Au", "relative_intensity": null, "raman_active": false, "kinetic_energy": "F 90%"}, {"frequency_cm-1": 206, "symmetry": "Ag", "relative_intensity": null, "raman_active": true, "kinetic_energy": "F 76%", "motion": "turns SiF₂ groups"}, {"frequency_cm-1": 219, "symmetry": "B2u (∥ b)", "relative_intensity": 3, "raman_active": false, "kinetic_energy": "F 49%, Si 34%, S 17%", "motion": "turns SiF₂ groups"}, {"frequency_cm-1": 224, "symmetry": "B3u (∥ a)", "relative_intensity": 2, "raman_active": false, "kinetic_energy": "F 78%"}, {"frequency_cm-1": 228, "symmetry": "B2g", "relative_intensity": null, "raman_active": true, "kinetic_energy": "F 52%, Si 34%", "motion": "turns SiF₂ groups"}, {"frequency_cm-1": 235, "symmetry": "B3g", "relative_intensity": null, "raman_active": true, "kinetic_energy": "F 78%, Si 21%", "motion": "shifts SiF₂ groups"}, {"frequency_cm-1": 235, "symmetry": "B1u (∥ c)", "relative_intensity": 0, "raman_active": false, "kinetic_energy": "S 53%, F 45%"}, {"frequency_cm-1": 255, "symmetry": "B1g", "relative_intensity": null, "raman_active": true, "kinetic_energy": "F 53%, S 41%"}, {"frequency_cm-1": 282, "symmetry": "B2u (∥ b)", "relative_intensity": 32, "raman_active": false, "kinetic_energy": "F 44%, S 28%, Si 28%", "motion": "turns SiF₂ groups"}, {"frequency_cm-1": 295, "symmetry": "B1u (∥ c)", "relative_intensity": 14, "raman_active": false, "kinetic_energy": "F 69%, S 18%", "motion": "bends SiF₂ groups"}, {"frequency_cm-1": 298, "symmetry": "B2g", "relative_intensity": null, "raman_active": true, "kinetic_energy": "F 59%, Si 21%, S 20%", "motion": "turns SiF₂ groups"}, {"frequency_cm-1": 302, "symmetry": "B3u (∥ a)", "relative_intensity": 4, "raman_active": false, "kinetic_energy": "F 42%, Si 35%, S 22%", "motion": "turns SiF₂ groups"}, {"frequency_cm-1": 313, "symmetry": "B1g", "relative_intensity": null, "raman_active": true, "kinetic_energy": "F 77%, S 18%", "motion": "bends SiF₂ groups"}, {"frequency_cm-1": 315, "symmetry": "B3g", "relative_intensity": null, "raman_active": true, "kinetic_energy": "F 54%, Si 26%, S 20%", "motion": "turns SiF₂ groups"}, {"frequency_cm-1": 347, "symmetry": "Au", "relative_intensity": null, "raman_active": false, "kinetic_energy": "F 44%, S 43%"}, {"frequency_cm-1": 350, "symmetry": "Ag", "relative_intensity": null, "raman_active": true, "kinetic_energy": "F 55%, S 34%", "motion": "bends SiF₂ groups"}, {"frequency_cm-1": 446, "symmetry": "Ag", "relative_intensity": null, "raman_active": true, "kinetic_energy": "S 50%, F 27%, Si 23%"}, {"frequency_cm-1": 449, "symmetry": "Au", "relative_intensity": null, "raman_active": false, "kinetic_energy": "S 46%, F 30%, Si 24%"}, {"frequency_cm-1": 475, "symmetry": "B1u (∥ c)", "relative_intensity": 19, "raman_active": false, "kinetic_energy": "S 64%, Si 21%", "motion": "stretches Si–S"}, {"frequency_cm-1": 489, "symmetry": "B1g", "relative_intensity": null, "raman_active": true, "kinetic_energy": "S 59%, F 22%, Si 19%", "motion": "stretches Si–S"}, {"frequency_cm-1": 501, "symmetry": "B2g", "relative_intensity": null, "raman_active": true, "kinetic_energy": "Si 50%, S 49%", "motion": "stretches Si–S"}, {"frequency_cm-1": 501, "symmetry": "B2u (∥ b)", "relative_intensity": 100, "raman_active": false, "kinetic_energy": "Si 50%, S 49%", "motion": "stretches Si–S"}, {"frequency_cm-1": 628, "symmetry": "B3u (∥ a)", "relative_intensity": 43, "raman_active": false, "kinetic_energy": "Si 68%, S 29%", "motion": "stretches Si–S"}, {"frequency_cm-1": 630, "symmetry": "B3g", "relative_intensity": null, "raman_active": true, "kinetic_energy": "Si 67%, S 29%", "motion": "stretches Si–S"}, {"frequency_cm-1": 843, "symmetry": "B1u (∥ c)", "relative_intensity": 89, "raman_active": false, "kinetic_energy": "F 66%, Si 34%", "motion": "stretches Si–F symmetrically"}, {"frequency_cm-1": 891, "symmetry": "B1g", "relative_intensity": null, "raman_active": true, "kinetic_energy": "F 60%, Si 40%", "motion": "stretches Si–F symmetrically"}, {"frequency_cm-1": 894, "symmetry": "Ag", "relative_intensity": null, "raman_active": true, "kinetic_energy": "F 59%, Si 41%", "motion": "stretches Si–F symmetrically"}, {"frequency_cm-1": 898, "symmetry": "Au", "relative_intensity": null, "raman_active": false, "kinetic_energy": "F 59%, Si 41%", "motion": "stretches Si–F symmetrically"}, {"frequency_cm-1": 947, "symmetry": "B2u (∥ b)", "relative_intensity": 38, "raman_active": false, "kinetic_energy": "F 53%, Si 47%", "motion": "stretches Si–F antisymmetrically"}, {"frequency_cm-1": 953, "symmetry": "B2g", "relative_intensity": null, "raman_active": true, "kinetic_energy": "F 53%, Si 47%", "motion": "stretches Si–F antisymmetrically"}, {"frequency_cm-1": 959, "symmetry": "B3u (∥ a)", "relative_intensity": 32, "raman_active": false, "kinetic_energy": "Si 50%, F 50%", "motion": "stretches Si–F antisymmetrically"}, {"frequency_cm-1": 969, "symmetry": "B3g", "relative_intensity": null, "raman_active": true, "kinetic_energy": "Si 51%, F 49%", "motion": "stretches Si–F antisymmetrically"}]}, "ground_state": {"method": "r²SCAN+rVV10", "program": "dft", "energy_above_hull_meV_per_atom": 44, "magnetic_order": "none"}, "notes_on_the_results": {"notes": ["The second strongest line, at 843 cm⁻¹, is 89% as strong as the strongest, so a small error could make them change places.", "The Born charges, as means over directions and each element's atoms, are 2.71 for Si, −0.92 for S and −0.89 for F. A line's dipole needn't follow from the mean Born charges, since their principal values run from 1.80 to 3.63 for Si, from −1.67 to −0.36 for S and from −1.35 to −0.51 for F.", "The lowest vibration at Γ, at 26i cm⁻¹, is too near zero to tell whether the crystal would distort."]}, "run_times": {"this_property": ["r²SCAN+rVV10 finite-difference Γ-point phonons with their ground state (16 atoms, 40 k-points): 58 s on 16 vCPUs (Intel Xeon).", "r²SCAN DFPT permittivity and Born charges with their ground state (16 atoms, 40 k-points, further k-points of its own for the field's response): 13 s on 16 vCPUs (AMD EPYC).", "Together these used 19 vCPU-minutes."]}}